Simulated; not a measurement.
{"formula": "GdCuO2", "space_group": "P6_3/mmc", "property": "pair of antisites", "of": {"defect": "Cu and Gd on each other's sites", "ends_as": "another defect, in which an exchanged atom lies far from the site that it was given", "charge": 0}, "method": {"name": "r²SCAN supercell, relaxed in a fixed cell", "program": "dft", "known_error": "It wasn't checked against measurement; in our tests larger cells changed it by up to 0.52 eV, and may change it by more where the two atoms aren't neighbours or leave their sites."}, "notes": ["Two nearby atoms of unlike elements, from among Cu and Gd, were exchanged in an antiferromagnetic supercell of 128 atoms that repeats every 13.4 Å, and all atoms were relaxed in the fixed cell.", "Only the neutral defect was calculated, though in a crystal with a gap a charged one may cost less.", "The remaining notes are on the crystal's structure and ground state.", "r²SCAN binds monovalent Cu in oxides too weakly against divalent Cu and the metal, by about 0.1 eV for each Cu atom in our test against measurement. So it makes Cu₂O unstable against CuO and Cu, though the real one is stable.", "The gap in r²SCAN is typically 20 to 30% too narrow, by our tests.", "r²SCAN can choose the wrong magnetic order, or give one to a crystal that really has none."], "structure": {"cell": {"a": 3.612, "c": 11.329}, "sites": [["Gd", "2a", 0, 0, 0], ["Cu", "2c", "1/3", "2/3", 0.25], ["O", "4f", "1/3", "2/3", 0.0908]], "relaxed_in": "r²SCAN", "starting_structure": "a calculated one from the Open Quantum Materials Database"}, "values": {"energy_to_exchange_two_nearby_atoms_eV": 2.84}, "ground_state": {"method": "r²SCAN", "program": "dft", "energy_above_hull_meV_per_atom": 21, "magnetic_order": "antiferromagnetic"}, "notes_on_the_results": {"notes": ["The pair is Cu–Gd (3.52 Å), whose exchange takes 2.84 eV.", "The exchanged Gd ends 1.6 Å and the exchanged Cu ends 1.3 Å from the site that it was given, so the energy is that of what the swap turns into, and not of a plain pair of antisites. The distances that shorten by 0.4 Å or more, to under 3.6 Å, are 2 Cu–Gd from 3.61 to 2.90 Å, 2 Gd–O from 4.04 to 2.40 Å and 3 Cu–Cu from 3.52 to 2.59 Å. In all, 1 Cu and 1 Gd move by 1.3 to 1.6 Å.", "The exchanged atoms' moments: Gd +6.8 μB, against +6.9 on its own site. Each is counted in a sphere whose size follows the atom's shortest bond, so part of a change can come from that. The crystal's gap in r²SCAN is 2.96 eV, and the swap leaves 2.0 electrons in it, about 0.3 eV above the valence band, and 4.0 electrons in it, about 0.7 eV above the valence band. Its empty levels lie down to about 0.1 eV under the conduction band, and further filled levels lie up to about 0.3 eV above the valence band.", "A learned potential (PET-OMat) gave DFT its first guess, and found no other low minimum by pushing the atoms around this pair, leaving aside any in which it goes back."]}, "run_times": {"this_property": ["The learned potential PET-OMat, relaxations of a supercell with an antisite pair (128 atoms, 1 defect position): 1.9 min on 16 vCPUs (Intel Xeon).", "r²SCAN relaxation in a fixed cell, 2 runs (128 atoms, 4 k-points, spin-polarised): 3.9 min (5 steps) and 4.8 min (6 steps) on 16 vCPUs (AMD EPYC).", "r²SCAN single point, 5 runs (spin-polarised): from 28 s (32 atoms, 32 k-points) to 4.5 min (128 atoms, 2×2×2 k-mesh) on 16 vCPUs (AMD EPYC), summing to 14 min.", "r²SCAN single point (32 atoms, 16 k-points, spin-polarised): 46 s on 4 vCPUs (AMD EPYC).", "Together these used 6.5 vCPU-hours.", "Its runs, timed or not, include those on the perfect crystal."]}}